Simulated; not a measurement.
{"formula": "Co5Ni4Pt", "space_group": "P1", "property": "electric field gradients and quadrupole couplings", "method": {"name": "r²SCAN", "program": "our DFT code", "known_error": "These runs use our DFT code's usual PAW data, as the ground state did."}, "notes": ["The gradients are for atoms at rest. Vzz is the tensor's principal value of largest size. A coupling is the size of eQVzz/h, for the isotope's tabulated quadrupole moment Q (Stone, IAEA, INDC(NDS)-0833, 2021). A site's number counts its element's sites in the structure's order.", "Spin–orbit coupling is left out, which can move the gradients at and beside Pt. In our tests it moved some heavy elements' by next to nothing, and Bi's in Bi₂Se₃ by over half.", "We haven't compared a gradient at Pt with measurement, so the known error doesn't cover it.", "The gradients are those of the magnetic state, whose order, uneven filling of the orbitals or slight distortion can give a site a gradient or an asymmetry that the structure's symmetry forbids. Where it makes a site's atoms differ, the largest is given. An NQR line leaves out the hyperfine field of that order, which would split it.", "The remaining notes are on the crystal's structure and ground state.", "r²SCAN puts the magnetic metals Cr, Fe and Co too low in energy beside many of their compounds, so one that has been made can seem unstable, most of all where that element is among its competing phases.", "r²SCAN can give a metal moments that are too large, or that the real one lacks, and can choose the wrong order."], "caution": "Some of these results are doubtful; see the notes after them.", "structure": {"cell": {"a": 4.341, "b": 4.353, "c": 6.636, "alpha": 103.17, "beta": 108.72, "gamma": 99.33}, "sites": [["Co", "1a", 0, 0, 0], ["Co", "1a", 0.0116, 0.511, 0.5222], ["Co", "1a", 0.415, 0.7086, 0.9049], ["Co", "1a", 0.6035, 0.2931, 0.1016], ["Co", "1a", 0.8014, 0.4031, 0.8044], ["Ni", "1a", 0.2091, 0.1067, 0.7094], ["Ni", "1a", 0.416, 0.2169, 0.4181], ["Ni", "1a", 0.6166, 0.8126, 0.616], ["Ni", "1a", 0.8159, 0.9244, 0.3159], ["Pt", "1a", 0.2098, 0.6075, 0.211]], "relaxed_in": "r²SCAN", "starting_structure": "a calculated one from the Alexandria database"}, "values": {"sites": {"Co1": {"Vzz_1e21_V_per_m2": 2.47, "asymmetry": 0.98, "isotope": "59Co", "quadrupole_coupling_size_MHz": 25.1, "highest_NQR_line_MHz": 4.82}, "Co2": {"Vzz_1e21_V_per_m2": 1.96, "asymmetry": 0.56, "isotope": "59Co", "quadrupole_coupling_size_MHz": 19.9, "highest_NQR_line_MHz": 4.13}, "Co3": {"Vzz_1e21_V_per_m2": 2.1, "asymmetry": 0.84, "isotope": "59Co", "quadrupole_coupling_size_MHz": 21.3, "highest_NQR_line_MHz": 4.23}, "Co4": {"Vzz_1e21_V_per_m2": 2.61, "asymmetry": 0.22, "isotope": "59Co", "quadrupole_coupling_size_MHz": 26.5, "highest_NQR_line_MHz": 5.65}, "Co5": {"Vzz_1e21_V_per_m2": -2.0, "asymmetry": 0.78, "isotope": "59Co", "quadrupole_coupling_size_MHz": 20.3, "highest_NQR_line_MHz": 4.07}, "Ni1": {"Vzz_1e21_V_per_m2": -1.14, "asymmetry": 0.84, "isotope": "61Ni", "quadrupole_coupling_size_MHz": 4.48, "highest_NQR_line_MHz": 2.49}, "Ni2": {"Vzz_1e21_V_per_m2": 0.6, "asymmetry": 0.81, "isotope": "61Ni", "quadrupole_coupling_size_MHz": 2.36, "highest_NQR_line_MHz": 1.3}, "Ni3": {"Vzz_1e21_V_per_m2": 0.98, "asymmetry": 0.56, "isotope": "61Ni", "quadrupole_coupling_size_MHz": 3.84, "highest_NQR_line_MHz": 2.01}, "Ni4": {"Vzz_1e21_V_per_m2": 1.42, "asymmetry": 0.81, "isotope": "61Ni", "quadrupole_coupling_size_MHz": 5.56, "highest_NQR_line_MHz": 3.07}, "Pt": {"Vzz_1e21_V_per_m2": -1.07, "asymmetry": 0.33, "Vzz_axis": "at 87° to its shortest bond (to Ni)"}}}, "ground_state": {"method": "r²SCAN", "program": "our DFT code", "energy_above_hull_meV_per_atom": 45, "magnetic_order": "ferromagnetic"}, "notes_on_the_results": {"notes": ["At Pt, a coarser mesh of k-points changes the gradient by 5%.", "By Löwdin's projections in our DFT code, Pt's d orbitals hold 9.04 electrons, and dxy + dx²−y² − (dxz + dyz)/2 − dz² is 0.00, with z along the axis of Vzz. These counts move charge from anions to cations, so they compare only between sites with like neighbours, and to about 0.03 electron. A positive imbalance makes Vzz more positive, but uneven p orbitals, which aren't counted, often outweigh it.", "The gradient at Pt is what is left of large parts that cancel.", "The gradient at Ni1, Ni2, Ni3 and Ni4 is less sure than the known error says. In our repeats of gradients over 0.3 × 10²¹ V/m² that passed our other checks, our DFT code's and VASP's sizes differed by over a quarter at 17 of 48 sites of Ni, against 4% of the sites of most other elements.", "At Co1, Co2, Co3, Co4, Co5, Ni1, Ni2, Ni3 and Ni4, a coarser mesh of k-points may change the gradient by up to a quarter, or by 0.04 × 10²¹ V/m² where it is small.", "Where the asymmetry is near 1, Vzz's sign and axis say little."]}, "run_times": {"this_property": ["Our DFT code, r²SCAN single point with electric field gradients (10 atoms, 4,332 k-points, spin-polarised): 4.8 min on 60 vCPUs (Intel Xeon).", "Our DFT code, r²SCAN single point with electric field gradients on a coarser k-mesh as a check (10 atoms, 1,920 k-points, spin-polarised): 9.5 min on 16 vCPUs (Intel Xeon).", "Our DFT code, r²SCAN single point (10 atoms, 960 k-points, spin-polarised): 5.9 min on 16 vCPUs (AMD EPYC).", "Together these used 8.9 vCPU-hours."]}}